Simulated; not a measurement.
{"step": "AlH3(N(CH3)3)* → AlH2(N(CH3)3)* + H*", "covered_by": "Al*, 14 in the cell, or 13.8 a nm²", "face": "Ru(0001)", "about": "Part of a network of reactions for the thermal atomic layer deposition of Ru on itself. The slab was cut from the crystal at rev-vdW-DF2's lattice (a = 2.711, c = 4.276 Å), and is 6.4 Å thick, with its lowest 50% of atoms held. In rev-vdW-DF2's tests of this slab with Cl, CO and an adatom, a finer k-mesh than the energies' moved an energy of adsorption by up to 0.01 eV (0.5%), a wider cell (where the site was the same) by 0.01 eV (0.6%), and more held layers by 0.07 eV (3.3%), where the percentages are of those energies' mean size.", "method": "Plane-wave PAW DFT in our DFT code. rev-vdW-DF2 made the structures and vibrations, from starts that learned potentials proposed, and r²SCAN+rVV10, optB88-vdW and RPBE are single points on those structures. optB88-vdW is close kin to rev-vdW-DF2, so their agreement shows little. RPBE has no dispersion, so it binds large fragments too weakly, to the slab and to each other. A star marks what is adsorbed. Energies are electronic, with no zero-point energy unless they say so. PET-MAD ran with D3 dispersion. The slab is Ru64, with its lowest 32 atoms held, in a cell of 1.02 nm² by 27.5 Å, with a dipole correction. Its k-mesh is 2×2 shifted for structures and 3×3 shifted for energies, which are extrapolated from a Gaussian smearing of 0.2 eV. Each energy had a search for lower electronic states. rev-vdW-DF2's also tested for a magnet, and the other methods have spin only where it found one. In a bond or a structure the slab's atoms are marked (s) and the layer's (l), and z is from the slab's highest atom under the layer alone. Atoms count as bonded within 1.22 times the sum of their covalent radii plus 0.1 Å, and hollows of different stacking aren't told apart. Wavenumbers are with the slab held still, so by the reduced mass the stretch of a bond to one of its atoms is too low, by up to about half where that atom is much the lighter. The layer is held still too, so the stretch of a heavy atom's bond to one of its light atoms can be several times too low. The layer serves as the surface. Its atoms stay near their places in the lowest arrangement found in which all touch the slab, and none of the slab's moves by over about 1.8 Å. Each energy is taken against that layer alone. Whatever the equation names is added to the whole layer. Whether such a layer would form, or last at a process's temperature, isn't tested here. Each reactant and product is at its lowest found, in a cell of its own with the whole layer.", "the_layer_alone_in_rev-vdW-DF2": {"copies_by_their_bonds": {"Al to 3 Ru": 14}, "contacts_of_bonding_length_between_copies": {"Al–Al": 36}}, "search": "The learned potential PET-MAD began 18 scans and 40 guesses with the bonds half made, and refined the lowest. DFT tried 2 of its lowest paths, and a lower one may exist. Moves between sites are taken to be faster than the step.", "known_errors": ["Against 15 barriers of small molecules on Ru, Rh, Ir and NiAl, derived from measurements (three are those of functionals that match molecular beams, one of them RPBE), the mean absolute error was 0.41 eV (46% of the mean size) in rev-vdW-DF2, 0.50 (55%) in r²SCAN+rVV10, 0.35 (39%) in optB88-vdW and 0.16 (18%) in RPBE. On average rev-vdW-DF2 put the 7 from the gas 0.56 eV (77%) too low, the 5 splittings on the surface 0.29 eV (31%) too low and the 3 recombinations 0.28 eV (22%) too high. In rev-vdW-DF2, 29 differences between them of over 0.2 eV (0.87 on average) were 58% off, and 86% had the right sign. So rev-vdW-DF2 missed our pass mark (0.2 eV and 25%, with differences under 50% off and 85% right in sign). RPBE met it. Trends between faces are barely tested. No measured case had a halogen, a precursor or a large ligand, or was on Mo or a silicide.", "In all 26 whole reactions that were checked against tabulated enthalpies (of metal halides, carbonyls and RuO₄), all four methods put the way from the gaseous precursor to the film too far uphill, by a mean 1.6 to 1.9 eV a molecule (47% to 57% of the mean size). Their spread doesn't show this error, and how it's shared among the steps is unknown.", "That check is of clean faces. Among spectators only two values were checked, water's binding among O on Ru and CO's barrier to burning among O on Rh (with 0.44 of a layer, against the measured 0.5), and the mean absolute error was 0.18 eV (20% of the mean size) in rev-vdW-DF2, 0.33 (37%) in r²SCAN+rVV10, 0.18 (21%) in optB88-vdW and 0.27 (30%) in RPBE. These are too few for a pass.", "A lower arrangement may exist. A fragment that is no step's reactant has seldom had such a start.", "Of 161 random states and tops on covered faces, a search twice as long from another seed found one lower by over 0.1 eV for 29 (18%), by 1.12 eV at most, and only a higher one for 25. It found one for 1 of the 2 that had none.", "In 14 random cases with no spin in the narrower cells, VASP's r²SCAN+rVV10 gave the saddles' heights over their two ends within 0.008 eV of this program's on average (1.0% of their mean size), and 0.04 eV at worst."], "outcome": "On the lowest proposed path DFT found no saddle, and its start relaxed straight to the products. The top is no stationary point: DFT relaxed it with its reacting coordinates held where PET-MAD's path was highest, and with springs on any other bond within the adsorbate that was about to part.", "top_above_the_reactants_eV": {"covered": {"r²SCAN+rVV10": -0.34, "optB88-vdW": 0.17, "RPBE": 0.09}, "clean": {"rev-vdW-DF2": 0.1, "r²SCAN+rVV10": 0.11, "optB88-vdW": 0.12, "RPBE": 0.12}}, "top_above_the_free_molecule_eV": {"covered": {"r²SCAN+rVV10": -1.58, "optB88-vdW": -0.72, "RPBE": 0.0, "signs": "too near zero to tell"}, "clean": {"rev-vdW-DF2": -4.06, "r²SCAN+rVV10": -4.65, "optB88-vdW": -3.84, "RPBE": -2.91}}, "rates": {"about": "By transition-state theory, at kT/h over the highest in free energy of the top and the two sides, with no tunnelling, diffusion or count of equivalent paths. Where two fragments meet, a constant is per site, and is to be multiplied by both coverages. The adsorbate's atoms vibrate harmonically on a rigid slab, with imaginary modes and those under 50 cm⁻¹ raised to that, which understates the entropy of what is loosely bound. They leave out the layer's own vibrations and the entropy of its arrangements. The products apart have no energy here, so no rise to them is counted.", "°C": [200, 300, 400], "forward": {"rev-vdW-DF2_zero_point_change_to_the_top_eV": -0.02, "rev-vdW-DF2_prefactor_over_the_top_at_300_°C_per_s": "8.6e+12", "log10_rate_constant_per_s": {"rev-vdW-DF2": [13.0, 13.1, 13.1], "r²SCAN+rVV10": [13.0, 13.1, 13.1], "optB88-vdW": [11.2, 11.6, 11.8], "RPBE": [12.1, 12.3, 12.4], "range": [1.8, 1.5, 1.3], "range_without_RPBE": [1.8, 1.5, 1.3]}}, "from_the_gas": {"about": "Of an ideal gas that is trapped at every collision, and then either leaves or takes this step, on 15 sites a nm².", "collisions_per_site_and_s_at_10_Pa": [8600.0, 7800.0, 7200.0], "log10_chance_per_collision": {"rev-vdW-DF2": [0.0, 0.0, 0.0], "r²SCAN+rVV10": [0.0, 0.0, 0.0], "optB88-vdW": [0.0, 0.0, -0.1], "RPBE": [-4.8, -4.6, -4.5], "range": [4.8, 4.6, 4.5], "range_without_RPBE": [0.0, 0.0, 0.1]}}}, "in_rev-vdW-DF2": {"apart": {"AlH3(N(CH3)3)*": "Al to 4 Al; H to 1 Al (×3)"}, "along_the_path": {"top": {"eV_against_the_top_on_the_structures_mesh": 0.0, "parting_Al1–H15_Å": 2.25, "bonded": "Al to 5 Al and 3 Ru; H to 1 Ru; H to 1 Al (×2)"}, "after": {"eV_against_the_top_on_the_structures_mesh": -0.03, "parting_Al1–H15_Å": 2.2, "bonded": "Al to 5 Al and 3 Ru; H to 1 Ru; H to 1 Al (×2)"}}, "at_the_top": {"bonds_to_the_slab_Å": {"Al1–Al(l)": [2.66, 2.75, 2.78, 2.82, 2.89], "Al1–Ru(s)": [2.87, 2.99, 3.03], "H15–Ru(s)": [1.65], "H16–Al(l)": [1.67], "H17–Al(l)": [1.71]}, "own_bonds_Å": {"Al1–N6": 2.37, "C2–N6": 1.48, "N6–C7": 1.48, "N6–C11": 1.48, "Al1–H16": 1.83, "Al1–H17": 1.75}, "bader_charge_e": -0.45, "bader_charges_e": {"Al1": 1.54, "C2": 0.29, "N6": -1.04, "C7": 0.29, "C11": 0.29}, "work_function_eV": {"the_layer_alone": 4.55, "with_it": 3.38}, "wavenumbers_cm-1": "282i 45 65 73 99 135 184 194 244 257 287 304 308 417 418 435 457 475 636 799 947 984 993 1027 1074 1074 1178 1191 1225 1229 1384 1384 1420 1423 1424 1427 1448 1449 1456 1478 1614 1788 2898 2902 2913 2984 2987 3001 3021 3025 3040", "structure_Å": "Al1 0.00 0.00 2.56; C2 -0.67 -0.84 5.54; H3 -1.71 -0.74 5.21; H4 -0.62 -0.76 6.64; H5 -0.30 -1.83 5.23; N6 0.16 0.21 4.91; C7 1.56 0.03 5.36; H8 1.94 -0.93 5.00; H9 1.62 0.05 6.46; H10 2.19 0.84 4.95; C11 -0.32 1.53 5.37; H12 -0.28 1.59 6.47; H13 0.30 2.32 4.94; H14 -1.36 1.67 5.04; H15 -1.14 -1.61 1.47; H16 -1.67 0.12 3.31; H17 0.24 -1.61 3.22; Ru(s) -1.26 -0.72 0.09; Ru(s) 0.03 1.63 0.01; Ru(s) 1.38 -0.69 0.00; Al(l) 1.38 2.41 2.08; Al(l) 2.73 0.11 2.04; Al(l) -2.68 0.06 1.98; Al(l) -1.33 2.51 2.02; Al(l) 1.28 -2.27 2.04"}}, "notes": ["Past the top further bonds part, to give AlH2* + N(CH3)3* + H*, so the path doesn't end at the equation's products.", "Where a top lies below the reactants or the products, the barrier is only the rise to the higher of those."], "doubts": ["Some of these results are doubtful; see the notes after them."], "notes_on_the_results": {"doubts": ["In rev-vdW-DF2 3 of 5 starts of AlH3(N(CH3)3)* didn't stay as they were. The lowest of those became AlH3* + N(CH3)3*, 0.13 eV below the given state, which may be short-lived.", "On PET-MAD 41 of 112 starts of AlH3(N(CH3)3)* on the clean face broke up, so it may split as it lands. Its state is only the lowest that stayed whole.", "The top moves an atom of the slab or the layer by 1.47 Å, so it doesn't simply lie on the face as that was cut."]}, "run_times": ["a search for a fragment's layers with the learned potential PET-MAD (84 atoms): 786 s on 16 vCPUs (AMD EPYC).", "anneals by molecular dynamics, and relaxations with a learned potential, and not DFT (78 atoms): 122 s on one shared H100.", "relaxations with a learned potential, and not DFT (78 atoms): 1 s on one shared H100.", "rev-vdW-DF2 relaxation of a slab in our DFT code, 4 runs (78 atoms): 26 to 92 s each on 16 vCPUs (AMD EPYC, Intel Xeon).", "rev-vdW-DF2 single point on a slab in our DFT code, with a search for lower electronic states, 4 runs (78 to 95 atoms): 27 to 558 s each on 16 vCPUs (AMD EPYC, Intel Xeon).", "a search for a fragment's poses with the learned potential PET-MAD (95 atoms): 1,159 s on 16 vCPUs (AMD EPYC).", "a search for a step's saddles with the learned potential PET-MAD (95 atoms): 956 s on 16 vCPUs (AMD EPYC).", "rev-vdW-DF2 search for a saddle and its ends in our DFT code, with the learned potential PET-MAD choosing the steps (95 atoms): 1,200 s on 16 vCPUs (AMD EPYC).", "r²SCAN+rVV10 single point on a slab in our DFT code, with a search for lower electronic states, 2 runs (78 to 95 atoms): 160 to 212 s each on 16 vCPUs (AMD EPYC).", "optB88-vdW single point on a slab in our DFT code, with a search for lower electronic states, 2 runs (78 to 95 atoms): 43 to 81 s each on 16 vCPUs (AMD EPYC, Intel Xeon).", "RPBE single point on a slab in our DFT code, with a search for lower electronic states, 2 runs (78 to 95 atoms): 42 to 101 s each on 16 vCPUs (AMD EPYC, Intel Xeon).", "rev-vdW-DF2 force constants of an adsorbate by finite differences in our DFT code, 3 runs (95 atoms): 636 to 666 s each on 16 vCPUs (AMD EPYC)."]}